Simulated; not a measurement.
{"formula": "CaTiO3", "space_group": "Cmcm", "property": "Seebeck coefficient against doping and temperature", "of": {"carriers": "electrons"}, "method": {"name": "Boltzmann equation at a constant relaxation time, on HSE06's bands with spin–orbit coupling, as our own script fitted them to its levels and r²SCAN's", "program": "The DFT code and BoltzTraP2 26.3.1"}, "notes": ["BoltzTraP2 interpolated the bands from 251 k-points that symmetry leaves distinct, and misses further points near the edges by about 1 meV.", "Each mass is that of one parabolic band with as many electrons and the same conductivity or Seebeck coefficient.", "The values without an axis are for grains of all orientations side by side.", "While one sign of carrier conducts, the coefficient depends on how the relaxation time changes with energy, and not on its length. The second set of values has scattering in proportion to the density of states, which in doped crystals missed measurements by more, nearly always falling short, and sometimes had the wrong sign.", "Doping only moves the Fermi level in the static crystal's bands, which is crude at 10²¹ per cm³. Phonon drag and polarons are left out, and whether the crystal can be so doped or so heated isn't calculated.", "The remaining notes are on the crystal's structure and ground state.", "A real form can lie above another if it is made at high pressure or temperature. DFT can also misrank two forms, as r²SCAN puts rutile above anatase, and hcp Co above bcc.", "The gap in r²SCAN is typically 20 to 30% too narrow, by our tests."], "caution": "Some of these results are doubtful; see the notes after them.", "structure": {"cell": {"a": 7.599, "b": 7.675, "c": 7.668}, "sites": [["Ca", "4c", 0, 0.0097, 0.25], ["Ca", "4c", 0, 0.5148, 0.25], ["Ti", "8d", 0.25, 0.25, 0], ["O", "8e", 0.2052, 0, 0], ["O", "8f", 0, 0.2919, 0.0438], ["O", "8g", 0.2048, 0.745, 0.25]], "relaxed_in": "r²SCAN", "starting_structure": "a calculated one from the Materials Project"}, "values": {"net_doping_per_cm3": [1e+18, 1e+19, 1e+20, 1e+21], "seebeck_coefficient_microvolt_per_K": {"300 K": [-561, -365, -188, -73], "600 K": [-680, -483, -291, -130], "900 K": [-744, -546, -350, -171]}, "seebeck_coefficient_with_scattering_by_density_of_states_microvolt_per_K": {"300 K": [-475, -281, -116, -31], "600 K": [-592, -395, -208, -76], "900 K": [-663, -466, -273, -117]}, "seebeck_coefficient_by_axis_microvolt_per_K": {"a": {"300 K": [-640, -442, -243, -102], "600 K": [-742, -544, -346, -165], "900 K": [-793, -595, -397, -202]}, "b": {"300 K": [-546, -351, -177, -70], "600 K": [-669, -472, -281, -126], "900 K": [-736, -538, -343, -167]}, "c": {"300 K": [-560, -364, -186, -64], "600 K": [-671, -473, -281, -117], "900 K": [-731, -532, -337, -157]}}, "conductivity_over_relaxation_time_1e18_per_ohm_m_s": {"300 K": [0.037, 0.37, 3.7, 34], "600 K": [0.035, 0.35, 3.5, 33], "900 K": [0.033, 0.33, 3.3, 32]}, "conductivity_over_relaxation_time_by_axis_1e18_per_ohm_m_s": {"a": {"300 K": [0.0092, 0.094, 1.2, 19], "600 K": [0.015, 0.15, 1.6, 20], "900 K": [0.018, 0.19, 1.9, 21]}, "b": {"300 K": [0.048, 0.47, 4.4, 36], "600 K": [0.04, 0.4, 3.9, 35], "900 K": [0.036, 0.36, 3.6, 33]}, "c": {"300 K": [0.055, 0.55, 5.4, 47], "600 K": [0.05, 0.5, 4.9, 43], "900 K": [0.045, 0.45, 4.4, 40]}}, "fermi_level_above_the_conduction_band_bottom_eV": {"300 K": [-0.1, -0.04, 0.04, 0.18], "600 K": [-0.26, -0.14, -0.02, 0.16], "900 K": [-0.45, -0.27, -0.09, 0.13]}, "conductivity_mass_in_electron_masses": {"300 K": [0.75, 0.75, 0.77, 0.83], "600 K": [0.8, 0.8, 0.81, 0.86], "900 K": [0.85, 0.85, 0.85, 0.89]}, "seebeck_mass_in_electron_masses": {"300 K": [1.7, 1.7, 1.9, 2.5], "600 K": [2.1, 2.1, 2.2, 2.5], "900 K": [2.3, 2.3, 2.4, 2.5]}, "highest_power_factor_over_relaxation_time_1e10_W_per_m_K2_s": {"300 K": 18, "600 K": 55, "900 K": 92}, "doping_at_that_power_factor_per_cm3": {"300 K": 1e+21, "600 K": 1e+21, "900 K": 1e+21}, "seebeck_coefficient_at_that_power_factor_microvolt_per_K": {"300 K": -73, "600 K": -130, "900 K": -171}, "with_a_coefficient_of_at_least_100_microvolt_per_K": {"highest_power_factor_over_relaxation_time_1e10_W_per_m_K2_s": {"300 K": 17}, "doping_at_that_power_factor_per_cm3": {"300 K": 5e+20}, "seebeck_coefficient_at_that_power_factor_microvolt_per_K": {"300 K": -101}}, "gap_of_these_bands_eV": 3.66}, "ground_state": {"method": "r²SCAN", "program": "dft", "energy_above_hull_meV_per_atom": 12, "magnetic_order": "none"}, "notes_on_the_results": {"notes": ["The bands are r²SCAN's, corrected by a fit to HSE06's own levels at 38 k-points. Near the edges the fit misses a point that is left out of it by about 4 meV, on average.", "The bands have a gap of 3.66 eV, against a gap of 2.56 eV in r²SCAN with spin–orbit coupling.", "Within 0.3 eV of their bottom, the conduction bands have minima at Γ (one valley), at Γ (one valley, 0.04 eV higher), at Γ (one valley, 0.18 eV higher), at the zone-boundary point k = (0, 1, 0) (one valley, 0.22 eV higher) and further off at other points. Here k is in the reciprocal axes of the conventional cell. Valleys with a barrier of under 15 meV between them count as one.", "The highest power factor is sought among the dopings of 10¹⁷ to 10²¹ per cm³ that give the coefficient the carriers' own sign, and leave the Fermi level within 0.5 eV of the gap. At 300, 600 and 900 K it is still rising at one of those limits. At 300 K its coefficient is under 100 μV/K in size, so the carriers' own conduction of heat would leave a poor thermoelectric.", "The remaining notes are on the crystal's structure and ground state.", "The crystal lies 12 meV per atom above another structure of this formula, a measured one (COD 1567488) in space group Pnma."], "on_the_method": {"known_error": "In our only tests with gaps over 1 eV in r²SCAN, on three oxides and TiCoSb, whose gaps reach 2.2 eV, it fell short of all 14 measured coefficients, typically by a third."}}, "run_times": {"this_property": ["r²SCAN+SOC single point with band energies, 5 runs (20 atoms, 36 k-points): from 12 s (bands at 8 k-points) to 50 s (bands at 87 k-points) on 16 vCPUs (AMD EPYC), summing to 2.8 min.", "Gaussian-process model of a hybrid's correction to the bands, 3 runs: 2 s each on 4 vCPUs (AMD EPYC), summing to 6 s.", "HSE06+SOC single point with band energies, 4 runs (20 atoms, 3×3×3 k-mesh, light settings): from 62 s (bands at 6 k-points) to 89 s (bands at 9 k-points) on 32 vCPUs (AMD EPYC), summing to 5.0 min.", "BoltzTraP2, band interpolation and Boltzmann transport (20 atoms, 18 bands, 251 irreducible k-points): 7 s on 4 vCPUs (AMD EPYC).", "BoltzTraP2, band interpolation and search for valleys (20 atoms, 18 bands, 251 irreducible k-points): 3 s on 4 vCPUs (AMD EPYC).", "Together these used 3.4 vCPU-hours."]}}